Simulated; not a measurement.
{"formula": "Y5Rh4Ir", "space_group": "P4/mmm", "property": "surface energy and work function", "of": {"face": "(0 0 1)", "termination": "half a plane of Y, with Rh at 1.70 Å, Y at 3.40 Å, Rh at 5.09 Å, Y at 6.82 Å and Ir at 8.51 Å beneath it as cut"}, "method": {"name": "r²SCAN on a slab", "program": "dft", "known_error": "In our r²SCAN tests on four faces of Fe and Ni, work functions were 0.25 to 1.0 eV too low, and Fe's mean surface energy matched measurement; other magnets' are untested."}, "notes": ["The slab was started in the crystal's magnetic order, and no other was tried at the face.", "The surface stress is rough: in our test on one face of a metal, it went from 0.8 to 1.9 N/m with the mesh and the thickness.", "The cut leaves half of one plane on each side, and a face that ends in a whole plane can have very different values.", "The slab is bare and stoichiometric. A learned potential (PET-OMat) chose its cut and starting positions, from which r²SCAN relaxed it. A reconstruction may have been missed, and no other thickness was tried.", "The values leave out spin–orbit coupling."], "caution": "The crystal's structure or ground state is in some doubt; see the notes after the results.", "values": {"surface_energy_J_per_m2": 1.83, "work_function_eV": 2.32, "tensile_surface_stress_averaged_over_directions_N_per_m": 3.6, "outer_atoms_move_out_from_slab_middle_A": {"Y": -0.24}}, "structure": {"cell": {"a": 3.422, "c": 17.025}, "sites": [["Y", "1a", 0, 0, 0], ["Y", "2g", 0, 0, 0.1999], ["Y", "2g", 0, 0, 0.4004], ["Rh", "2h", 0.5, 0.5, 0.0999], ["Rh", "2h", 0.5, 0.5, 0.2989], ["Ir", "1d", 0.5, 0.5, 0.5]], "relaxed_in": "r²SCAN", "starting_structure": "a calculated one from the Alexandria database", "slab": {"atoms": 20, "thickness_A": 17.0, "surface_cell": {"a": 4.84, "b": 4.84, "gamma": 90.0}}}, "ground_state": {"method": "r²SCAN", "program": "dft", "energy_above_hull_meV_per_atom": 7, "magnetic_order": "ferromagnetic", "kind_of_order_is_decided_in_this_method": false}, "notes_on_the_results": {"notes": ["The cut breaks 34.2 Y–Rh (2.96 Å), 25.6 Y–Y (3.40 to 3.42 Å) and 8.5 Rh–Rh (3.40 Å) bonds per nm², for the two new faces together.", "Another cut of this face gives 1.88 J/m², as the mean of its two sides.", "Another cut of this face gives 1.64 J/m², as the mean of its two sides.", "Another cut of this face gives 1.65 J/m², as the mean of its two sides.", "The remaining notes are on the crystal's structure and ground state.", "The magnetic order is undecided, since the lowest states are too close to rank with confidence. DFT often gives a metal weak moments that the real one lacks, so this one's may not be real."]}, "run_times": {"this_property": ["The learned potential PET-OMat, first guess at the structure, which DFT may not use (10 atoms): 16 s on 4 vCPUs (Intel Xeon).", "The learned potential PET-OMat, screening and relaxations of candidate slabs, 3 runs (at most 96 atoms): from 23 s (1 face) to 1.9 min (15 faces) on 16 vCPUs (Intel Xeon), summing to 3.0 min.", "r²SCAN relaxation in a fixed cell, 7 runs (spin-polarised, cell with vacuum): from 24 s (10 atoms, 121 k-points, 3 steps) to 6.4 min (40 atoms, 33 k-points, 5 steps) on 16 vCPUs (Intel Xeon), summing to 13 min.", "r²SCAN single point, 12 runs: from 28 s (10 atoms, 1,024 k-points, spin-polarised) to 5.7 min (40 atoms, 64 k-points, spin-polarised, cell with vacuum) on 16 vCPUs (Intel Xeon), summing to 19 min.", "Together these used 9.2 vCPU-hours.", "These runs were for 6 cuts of its faces together."]}}